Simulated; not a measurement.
{"series": "Hf on the Si site of Si in a stack of HfO₂ on Si(001), by its depth at interface 2, the lower (001) face of Si under HfO₂", "what_changes": "its depth, and with it the local bonds and strain, and the potential of any built-in field, which in a glass is an accident of this small cell", "about": "These values are gathered from the members' own records, and the series may have further members that aren't given here. A pair of members is compared in the methods that have both. The methods disagree on it if two put it in opposite orders, each by more than any stated margin, and it's otherwise too close to tell if one is within that margin. Signs are counted likewise. A percentage is null where the mean size is within the margin. Agreement between methods doesn't show that they're right.", "quantities": [{"quantity": "the level +2/+1, in eV over the valence edge of Si", "methods_and_checks": ["Plane-wave PAW DFT, with waves that fade out about a cutoff of 510 eV and end at 561, the one k-point (¼, ¼, ¼) and 0.01 eV of Gaussian smearing. The meta-GGA r²SCAN and the screened hybrid HSE06 each relaxed all the atoms, at a fixed lattice. Each cell is a periodic stack of 200 to 350 atoms or so, and a charge's images are corrected for in a model of layered dielectrics. Each charge has the lowest form that a search found near that site with the charge kept at the defect. Where a level lies outside the stack's gap, one of its charges is only metastable, and may lie several eV over a form that gives its carrier to the bands. A layer's band edges are calculated apart, in the same functional on a k-mesh, and lined up by the potential at its inner atoms. They are the bulk material's, and lack a thin layer's confinement, though a monolayer's are those of the lone sheet. A crystal's have r²SCAN's shift from spin–orbit coupling, which nothing else has, and a glass's lie in the tails of its bands. Against 10 measured levels of dangling bonds at Si and SiC under SiO₂, HSE06 was 0.58 eV off on average (28% of the gap). That failed our check, as it did no better between like cases than predicting no change. On Si its +1/0 levels were on average 0.31 eV too low (28%), and its 0/−1 levels 0.13 eV too high (12%). On SiC those of a C adatom over a second-layer C, which may not be the measured centre, were 2.01 eV too high (62%). Against 46 measured levels of main-group defects in bulk crystals, placed in the middle of such stacks' channels, HSE06 gave a value for 43, and was 0.13 eV off on average (7% of the gap). That missed our marks, but beat predicting no change between like cases. Against 24 measured levels of transition metals placed likewise, HSE06 was 0.18 eV off on average (13% of the gap). That passed our check. Against 9 measured levels in insulators, which are less surely assigned, HSE06 gave a value for 7, and was 0.54 eV off on average (8% of the insulator's calculated gap), mostly too low. That missed our marks, but beat predicting no change between like cases. Against 36 measured valence offsets at insulators, HSE06 was 0.73 eV off on average (36% of their size), mostly too low. That missed our marks, but beat predicting no change between like cases. HSE06's isotropic hyperfine couplings were a median of 22% from 9 measured ones. That missed our marks, but beat predicting no change between like cases."], "members": [{"member": "0.4 Å into the amorphous HfO₂ from interface 2, the lower (001) face of Si under HfO₂ (at Si8, which was bonded to two O and two Si)", "note": "In HSE06 these atoms have left their sites in the clean stack, by up to 2.2 Å: in charge +2, +1, 0 and −1, Hf238. The energies and levels of such a charge include that rearrangement. A cell of twice the area moves HSE06's energy of charge +2 by -0.18 eV, so the values aren't converged to better than that.", "HSE06": -0.03, "HISS": 0.01, "TASK": -0.23, "r²SCAN": -0.19}, {"member": "1.3 Å into the Si from interface 2, the lower (001) face of Si under HfO₂ (at Si16, which was bonded to four Si)", "note": "In HSE06 these two charges are never the lowest together. In HSE06 these atoms have left their sites in the clean stack, by up to 2.8 Å: in charge +2 and +1, Hf238; in charge 0, Si8; in charge −1 and −2, Hf238 and Si8. The energies and levels of such a charge include that rearrangement. In charge +1 the atoms ended in different forms in HSE06 and r²SCAN, so part of their difference is one of structure. A cell of twice the area moves HSE06's energy of charge −1 by -0.21 eV and −2 by -0.22 eV, so the values aren't converged to better than that.", "HSE06": 1.01, "HISS": 1.25, "TASK": 0.76, "r²SCAN": 0.6}, {"member": "2.7 Å into the Si from interface 2, the lower (001) face of Si under HfO₂ (at Si22, which was bonded to four Si)", "note": "In HSE06 these atoms have left their sites in the clean stack, by up to 1.7 Å: in charge +2, Hf238. The energies and levels of such a charge include that rearrangement. In charge −1 the atoms ended in different forms in HSE06 and r²SCAN, so part of their difference is one of structure. A cell of twice the area moves HSE06's energy of charge +1 by +0.23 eV and 0 by +0.20 eV, so the values aren't converged to better than that.", "HSE06": -0.21, "HISS": -0.35, "TASK": -0.23, "r²SCAN": -0.4}, {"member": "8.1 Å into the Si from interface 2, the lower (001) face of Si under HfO₂ (at Si56, which was bonded to four Si)", "note": "In HSE06 these two charges are never the lowest together. In r²SCAN the search found a lower electronic state for charge −2, whose energy is given without a relaxation of its own. In HSE06 these atoms have left their sites in the clean stack, by up to 1.7 Å: in charge +2 and +1, Hf238. The energies and levels of such a charge include that rearrangement.", "HSE06": 0.15, "HISS": 0.31, "TASK": -0.21, "r²SCAN": -0.07}], "agreement": {"margin": 0.05, "HISS against HSE06": {"on_each_member's_sign": {"agree": 3, "disagree": 0, "too_close_to_tell": 1}, "on_each_pair's_order": {"agree": 6, "disagree": 0}, "mean_difference": 0.075, "mean_absolute_difference_as_percent_of_the_mean_size": 41.4, "mean_absolute_difference_in_changes_between_members_as_percent_of_their_mean_size": 32.8}, "TASK against HSE06": {"on_each_member's_sign": {"agree": 2, "disagree": 1, "too_close_to_tell": 1}, "on_each_pair's_order": {"agree": 3, "disagree": 0, "too_close_to_tell": 3}, "mean_difference": -0.208, "mean_absolute_difference_as_percent_of_the_mean_size": 59.3, "mean_absolute_difference_in_changes_between_members_as_percent_of_their_mean_size": 27.9}, "r²SCAN against HSE06": {"on_each_member's_sign": {"agree": 2, "disagree": 1, "too_close_to_tell": 1}, "on_each_pair's_order": {"agree": 6, "disagree": 0}, "mean_difference": -0.245, "mean_absolute_difference_as_percent_of_the_mean_size": 70.0, "mean_absolute_difference_in_changes_between_members_as_percent_of_their_mean_size": 20.3}}}, {"quantity": "the level +1/0, in eV over the valence edge of Si", "methods_and_checks": ["Plane-wave PAW DFT, with waves that fade out about a cutoff of 510 eV and end at 561, the one k-point (¼, ¼, ¼) and 0.01 eV of Gaussian smearing. The meta-GGA r²SCAN and the screened hybrid HSE06 each relaxed all the atoms, at a fixed lattice. Each cell is a periodic stack of 200 to 350 atoms or so, and a charge's images are corrected for in a model of layered dielectrics. Each charge has the lowest form that a search found near that site with the charge kept at the defect. Where a level lies outside the stack's gap, one of its charges is only metastable, and may lie several eV over a form that gives its carrier to the bands. A layer's band edges are calculated apart, in the same functional on a k-mesh, and lined up by the potential at its inner atoms. They are the bulk material's, and lack a thin layer's confinement, though a monolayer's are those of the lone sheet. A crystal's have r²SCAN's shift from spin–orbit coupling, which nothing else has, and a glass's lie in the tails of its bands. Against 10 measured levels of dangling bonds at Si and SiC under SiO₂, HSE06 was 0.58 eV off on average (28% of the gap). That failed our check, as it did no better between like cases than predicting no change. On Si its +1/0 levels were on average 0.31 eV too low (28%), and its 0/−1 levels 0.13 eV too high (12%). On SiC those of a C adatom over a second-layer C, which may not be the measured centre, were 2.01 eV too high (62%). Against 46 measured levels of main-group defects in bulk crystals, placed in the middle of such stacks' channels, HSE06 gave a value for 43, and was 0.13 eV off on average (7% of the gap). That missed our marks, but beat predicting no change between like cases. Against 24 measured levels of transition metals placed likewise, HSE06 was 0.18 eV off on average (13% of the gap). That passed our check. Against 9 measured levels in insulators, which are less surely assigned, HSE06 gave a value for 7, and was 0.54 eV off on average (8% of the insulator's calculated gap), mostly too low. That missed our marks, but beat predicting no change between like cases. Against 36 measured valence offsets at insulators, HSE06 was 0.73 eV off on average (36% of their size), mostly too low. That missed our marks, but beat predicting no change between like cases. HSE06's isotropic hyperfine couplings were a median of 22% from 9 measured ones. That missed our marks, but beat predicting no change between like cases."], "members": [{"member": "0.4 Å into the amorphous HfO₂ from interface 2, the lower (001) face of Si under HfO₂ (at Si8, which was bonded to two O and two Si)", "note": "In HSE06 these atoms have left their sites in the clean stack, by up to 2.2 Å: in charge +2, +1, 0 and −1, Hf238. The energies and levels of such a charge include that rearrangement. A cell of twice the area moves HSE06's energy of charge +2 by -0.18 eV, so the values aren't converged to better than that.", "HSE06": 0.4, "HISS": 0.66, "TASK": 0.15, "r²SCAN": 0.21}, {"member": "1.3 Å into the Si from interface 2, the lower (001) face of Si under HfO₂ (at Si16, which was bonded to four Si)", "note": "In HSE06 these two charges are never the lowest together. In HSE06 these atoms have left their sites in the clean stack, by up to 2.8 Å: in charge +2 and +1, Hf238; in charge 0, Si8; in charge −1 and −2, Hf238 and Si8. The energies and levels of such a charge include that rearrangement. In charge +1 the atoms ended in different forms in HSE06 and r²SCAN, so part of their difference is one of structure. A cell of twice the area moves HSE06's energy of charge −1 by -0.21 eV and −2 by -0.22 eV, so the values aren't converged to better than that.", "HSE06": -0.1, "HISS": 0.04, "TASK": -0.42, "r²SCAN": -0.18}, {"member": "2.7 Å into the Si from interface 2, the lower (001) face of Si under HfO₂ (at Si22, which was bonded to four Si)", "note": "In HSE06 these atoms have left their sites in the clean stack, by up to 1.7 Å: in charge +2, Hf238. The energies and levels of such a charge include that rearrangement. In charge −1 the atoms ended in different forms in HSE06 and r²SCAN, so part of their difference is one of structure. A cell of twice the area moves HSE06's energy of charge +1 by +0.23 eV and 0 by +0.20 eV, so the values aren't converged to better than that.", "HSE06": -0.07, "HISS": 0.04, "TASK": -0.34, "r²SCAN": -0.21}, {"member": "8.1 Å into the Si from interface 2, the lower (001) face of Si under HfO₂ (at Si56, which was bonded to four Si)", "note": "In HSE06 these two charges are never the lowest together. In r²SCAN the search found a lower electronic state for charge −2, whose energy is given without a relaxation of its own. In HSE06 these atoms have left their sites in the clean stack, by up to 1.7 Å: in charge +2 and +1, Hf238. The energies and levels of such a charge include that rearrangement.", "HSE06": -0.37, "HISS": -0.3, "TASK": -0.63, "r²SCAN": -0.52}], "agreement": {"margin": 0.05, "HISS against HSE06": {"on_each_member's_sign": {"agree": 2, "disagree": 0, "too_close_to_tell": 2}, "on_each_pair's_order": {"agree": 5, "disagree": 0, "too_close_to_tell": 1}, "mean_difference": 0.145, "mean_absolute_difference_as_percent_of_the_mean_size": 61.7, "mean_absolute_difference_in_changes_between_members_as_percent_of_their_mean_size": 25.6}, "TASK against HSE06": {"on_each_member's_sign": {"agree": 4, "disagree": 0}, "on_each_pair's_order": {"agree": 5, "disagree": 0, "too_close_to_tell": 1}, "mean_difference": -0.275, "mean_absolute_difference_as_percent_of_the_mean_size": 117.0, "mean_absolute_difference_in_changes_between_members_as_percent_of_their_mean_size": 9.4}, "r²SCAN against HSE06": {"on_each_member's_sign": {"agree": 4, "disagree": 0}, "on_each_pair's_order": {"agree": 5, "disagree": 0, "too_close_to_tell": 1}, "mean_difference": -0.14, "mean_absolute_difference_as_percent_of_the_mean_size": 59.6, "mean_absolute_difference_in_changes_between_members_as_percent_of_their_mean_size": 14.5}}}, {"quantity": "the level 0/−1, in eV over the valence edge of Si", "methods_and_checks": ["Plane-wave PAW DFT, with waves that fade out about a cutoff of 510 eV and end at 561, the one k-point (¼, ¼, ¼) and 0.01 eV of Gaussian smearing. The meta-GGA r²SCAN and the screened hybrid HSE06 each relaxed all the atoms, at a fixed lattice. Each cell is a periodic stack of 200 to 350 atoms or so, and a charge's images are corrected for in a model of layered dielectrics. Each charge has the lowest form that a search found near that site with the charge kept at the defect. Where a level lies outside the stack's gap, one of its charges is only metastable, and may lie several eV over a form that gives its carrier to the bands. A layer's band edges are calculated apart, in the same functional on a k-mesh, and lined up by the potential at its inner atoms. They are the bulk material's, and lack a thin layer's confinement, though a monolayer's are those of the lone sheet. A crystal's have r²SCAN's shift from spin–orbit coupling, which nothing else has, and a glass's lie in the tails of its bands. Against 10 measured levels of dangling bonds at Si and SiC under SiO₂, HSE06 was 0.58 eV off on average (28% of the gap). That failed our check, as it did no better between like cases than predicting no change. On Si its +1/0 levels were on average 0.31 eV too low (28%), and its 0/−1 levels 0.13 eV too high (12%). On SiC those of a C adatom over a second-layer C, which may not be the measured centre, were 2.01 eV too high (62%). Against 46 measured levels of main-group defects in bulk crystals, placed in the middle of such stacks' channels, HSE06 gave a value for 43, and was 0.13 eV off on average (7% of the gap). That missed our marks, but beat predicting no change between like cases. Against 24 measured levels of transition metals placed likewise, HSE06 was 0.18 eV off on average (13% of the gap). That passed our check. Against 9 measured levels in insulators, which are less surely assigned, HSE06 gave a value for 7, and was 0.54 eV off on average (8% of the insulator's calculated gap), mostly too low. That missed our marks, but beat predicting no change between like cases. Against 36 measured valence offsets at insulators, HSE06 was 0.73 eV off on average (36% of their size), mostly too low. That missed our marks, but beat predicting no change between like cases. HSE06's isotropic hyperfine couplings were a median of 22% from 9 measured ones. That missed our marks, but beat predicting no change between like cases."], "members": [{"member": "0.4 Å into the amorphous HfO₂ from interface 2, the lower (001) face of Si under HfO₂ (at Si8, which was bonded to two O and two Si)", "note": "In HSE06 these atoms have left their sites in the clean stack, by up to 2.2 Å: in charge +2, +1, 0 and −1, Hf238. The energies and levels of such a charge include that rearrangement. A cell of twice the area moves HSE06's energy of charge +2 by -0.18 eV, so the values aren't converged to better than that.", "HSE06": 1.7, "HISS": 1.88, "TASK": 1.44, "r²SCAN": 1.42}, {"member": "1.3 Å into the Si from interface 2, the lower (001) face of Si under HfO₂ (at Si16, which was bonded to four Si)", "note": "In HSE06 these two charges are never the lowest together. In HSE06 these atoms have left their sites in the clean stack, by up to 2.8 Å: in charge +2 and +1, Hf238; in charge 0, Si8; in charge −1 and −2, Hf238 and Si8. The energies and levels of such a charge include that rearrangement. In charge +1 the atoms ended in different forms in HSE06 and r²SCAN, so part of their difference is one of structure. A cell of twice the area moves HSE06's energy of charge −1 by -0.21 eV and −2 by -0.22 eV, so the values aren't converged to better than that.", "HSE06": 1.28, "HISS": 1.57, "TASK": 1.33, "r²SCAN": 0.98}, {"member": "2.7 Å into the Si from interface 2, the lower (001) face of Si under HfO₂ (at Si22, which was bonded to four Si)", "note": "In HSE06 these atoms have left their sites in the clean stack, by up to 1.7 Å: in charge +2, Hf238. The energies and levels of such a charge include that rearrangement. In charge −1 the atoms ended in different forms in HSE06 and r²SCAN, so part of their difference is one of structure. A cell of twice the area moves HSE06's energy of charge +1 by +0.23 eV and 0 by +0.20 eV, so the values aren't converged to better than that.", "HSE06": 1.34, "HISS": 1.64, "TASK": 1.15, "r²SCAN": 1.04}], "agreement": {"margin": 0.05, "HISS against HSE06": {"on_each_member's_sign": {"agree": 3, "disagree": 0}, "on_each_pair's_order": {"agree": 3, "disagree": 0}, "mean_difference": 0.257, "mean_absolute_difference_as_percent_of_the_mean_size": 17.8, "mean_absolute_difference_in_changes_between_members_as_percent_of_their_mean_size": 28.6}, "TASK against HSE06": {"on_each_member's_sign": {"agree": 3, "disagree": 0}, "on_each_pair's_order": {"agree": 2, "disagree": 1}, "mean_difference": -0.133, "mean_absolute_difference_as_percent_of_the_mean_size": 11.6, "mean_absolute_difference_in_changes_between_members_as_percent_of_their_mean_size": 73.8}, "r²SCAN against HSE06": {"on_each_member's_sign": {"agree": 3, "disagree": 0}, "on_each_pair's_order": {"agree": 3, "disagree": 0}, "mean_difference": -0.293, "mean_absolute_difference_as_percent_of_the_mean_size": 20.4, "mean_absolute_difference_in_changes_between_members_as_percent_of_their_mean_size": 4.8}}}, {"quantity": "the formation energy of charge +2, in eV, with atoms exchanged with their elements and the Fermi level at the valence edge of Si", "methods_and_checks": ["Plane-wave PAW DFT, with waves that fade out about a cutoff of 510 eV and end at 561, the one k-point (¼, ¼, ¼) and 0.01 eV of Gaussian smearing. The meta-GGA r²SCAN and the screened hybrid HSE06 each relaxed all the atoms, at a fixed lattice. Each cell is a periodic stack of 200 to 350 atoms or so, and a charge's images are corrected for in a model of layered dielectrics. Each charge has the lowest form that a search found near that site with the charge kept at the defect. Where a level lies outside the stack's gap, one of its charges is only metastable, and may lie several eV over a form that gives its carrier to the bands. A layer's band edges are calculated apart, in the same functional on a k-mesh, and lined up by the potential at its inner atoms. They are the bulk material's, and lack a thin layer's confinement, though a monolayer's are those of the lone sheet. A crystal's have r²SCAN's shift from spin–orbit coupling, which nothing else has, and a glass's lie in the tails of its bands. Against 10 measured levels of dangling bonds at Si and SiC under SiO₂, HSE06 was 0.58 eV off on average (28% of the gap). That failed our check, as it did no better between like cases than predicting no change. On Si its +1/0 levels were on average 0.31 eV too low (28%), and its 0/−1 levels 0.13 eV too high (12%). On SiC those of a C adatom over a second-layer C, which may not be the measured centre, were 2.01 eV too high (62%). Against 46 measured levels of main-group defects in bulk crystals, placed in the middle of such stacks' channels, HSE06 gave a value for 43, and was 0.13 eV off on average (7% of the gap). That missed our marks, but beat predicting no change between like cases. Against 24 measured levels of transition metals placed likewise, HSE06 was 0.18 eV off on average (13% of the gap). That passed our check. Against 9 measured levels in insulators, which are less surely assigned, HSE06 gave a value for 7, and was 0.54 eV off on average (8% of the insulator's calculated gap), mostly too low. That missed our marks, but beat predicting no change between like cases. Against 36 measured valence offsets at insulators, HSE06 was 0.73 eV off on average (36% of their size), mostly too low. That missed our marks, but beat predicting no change between like cases. HSE06's isotropic hyperfine couplings were a median of 22% from 9 measured ones. That missed our marks, but beat predicting no change between like cases."], "members": [{"member": "0.4 Å into the amorphous HfO₂ from interface 2, the lower (001) face of Si under HfO₂ (at Si8, which was bonded to two O and two Si)", "note": "In HSE06 these atoms have left their sites in the clean stack, by up to 2.2 Å: in charge +2, +1, 0 and −1, Hf238. The energies and levels of such a charge include that rearrangement. A cell of twice the area moves HSE06's energy of charge +2 by -0.18 eV, so the values aren't converged to better than that.", "HSE06": -0.74, "HISS": -0.91, "r²SCAN": -0.6}, {"member": "1.3 Å into the Si from interface 2, the lower (001) face of Si under HfO₂ (at Si16, which was bonded to four Si)", "note": "In HSE06 these atoms have left their sites in the clean stack, by up to 2.8 Å: in charge +2 and +1, Hf238; in charge 0, Si8; in charge −1 and −2, Hf238 and Si8. The energies and levels of such a charge include that rearrangement. In charge +1 the atoms ended in different forms in HSE06 and r²SCAN, so part of their difference is one of structure. A cell of twice the area moves HSE06's energy of charge −1 by -0.21 eV and −2 by -0.22 eV, so the values aren't converged to better than that.", "HSE06": 1.09, "HISS": 0.96, "r²SCAN": 1.44}, {"member": "2.7 Å into the Si from interface 2, the lower (001) face of Si under HfO₂ (at Si22, which was bonded to four Si)", "note": "In HSE06 these atoms have left their sites in the clean stack, by up to 1.7 Å: in charge +2, Hf238. The energies and levels of such a charge include that rearrangement. In charge −1 the atoms ended in different forms in HSE06 and r²SCAN, so part of their difference is one of structure. A cell of twice the area moves HSE06's energy of charge +1 by +0.23 eV and 0 by +0.20 eV, so the values aren't converged to better than that.", "HSE06": 2.33, "HISS": 2.37, "r²SCAN": 2.64}, {"member": "8.1 Å into the Si from interface 2, the lower (001) face of Si under HfO₂ (at Si56, which was bonded to four Si)", "note": "In r²SCAN the search found a lower electronic state for charge −2, whose energy is given without a relaxation of its own. In HSE06 these atoms have left their sites in the clean stack, by up to 1.7 Å: in charge +2 and +1, Hf238. The energies and levels of such a charge include that rearrangement.", "HSE06": 2.71, "HISS": 2.72, "r²SCAN": 2.92}], "agreement": {"margin": 0.05, "all methods": {"on_each_member's_sign": {"agree": 4, "disagree": 0}, "on_each_pair's_order": {"agree": 6, "disagree": 0}}, "HISS against HSE06": {"on_each_member's_sign": {"agree": 4, "disagree": 0}, "on_each_pair's_order": {"agree": 6, "disagree": 0}, "mean_difference": -0.0625, "mean_absolute_difference_as_percent_of_the_mean_size": 5.1, "mean_absolute_difference_in_changes_between_members_as_percent_of_their_mean_size": 6.6}, "r²SCAN against HSE06": {"on_each_member's_sign": {"agree": 4, "disagree": 0}, "on_each_pair's_order": {"agree": 6, "disagree": 0}, "mean_difference": 0.252, "mean_absolute_difference_as_percent_of_the_mean_size": 14.7, "mean_absolute_difference_in_changes_between_members_as_percent_of_their_mean_size": 6.3}}}, {"quantity": "the formation energy of charge +1, in eV, with atoms exchanged with their elements and the Fermi level at the valence edge of Si", "methods_and_checks": ["Plane-wave PAW DFT, with waves that fade out about a cutoff of 510 eV and end at 561, the one k-point (¼, ¼, ¼) and 0.01 eV of Gaussian smearing. The meta-GGA r²SCAN and the screened hybrid HSE06 each relaxed all the atoms, at a fixed lattice. Each cell is a periodic stack of 200 to 350 atoms or so, and a charge's images are corrected for in a model of layered dielectrics. Each charge has the lowest form that a search found near that site with the charge kept at the defect. Where a level lies outside the stack's gap, one of its charges is only metastable, and may lie several eV over a form that gives its carrier to the bands. A layer's band edges are calculated apart, in the same functional on a k-mesh, and lined up by the potential at its inner atoms. They are the bulk material's, and lack a thin layer's confinement, though a monolayer's are those of the lone sheet. A crystal's have r²SCAN's shift from spin–orbit coupling, which nothing else has, and a glass's lie in the tails of its bands. Against 10 measured levels of dangling bonds at Si and SiC under SiO₂, HSE06 was 0.58 eV off on average (28% of the gap). That failed our check, as it did no better between like cases than predicting no change. On Si its +1/0 levels were on average 0.31 eV too low (28%), and its 0/−1 levels 0.13 eV too high (12%). On SiC those of a C adatom over a second-layer C, which may not be the measured centre, were 2.01 eV too high (62%). Against 46 measured levels of main-group defects in bulk crystals, placed in the middle of such stacks' channels, HSE06 gave a value for 43, and was 0.13 eV off on average (7% of the gap). That missed our marks, but beat predicting no change between like cases. Against 24 measured levels of transition metals placed likewise, HSE06 was 0.18 eV off on average (13% of the gap). That passed our check. Against 9 measured levels in insulators, which are less surely assigned, HSE06 gave a value for 7, and was 0.54 eV off on average (8% of the insulator's calculated gap), mostly too low. That missed our marks, but beat predicting no change between like cases. Against 36 measured valence offsets at insulators, HSE06 was 0.73 eV off on average (36% of their size), mostly too low. That missed our marks, but beat predicting no change between like cases. HSE06's isotropic hyperfine couplings were a median of 22% from 9 measured ones. That missed our marks, but beat predicting no change between like cases."], "members": [{"member": "0.4 Å into the amorphous HfO₂ from interface 2, the lower (001) face of Si under HfO₂ (at Si8, which was bonded to two O and two Si)", "note": "In HSE06 these atoms have left their sites in the clean stack, by up to 2.2 Å: in charge +2, +1, 0 and −1, Hf238. The energies and levels of such a charge include that rearrangement. A cell of twice the area moves HSE06's energy of charge +2 by -0.18 eV, so the values aren't converged to better than that.", "HSE06": -0.77, "HISS": -0.89, "r²SCAN": -0.79}, {"member": "1.3 Å into the Si from interface 2, the lower (001) face of Si under HfO₂ (at Si16, which was bonded to four Si)", "note": "In HSE06 these atoms have left their sites in the clean stack, by up to 2.8 Å: in charge +2 and +1, Hf238; in charge 0, Si8; in charge −1 and −2, Hf238 and Si8. The energies and levels of such a charge include that rearrangement. In charge +1 the atoms ended in different forms in HSE06 and r²SCAN, so part of their difference is one of structure. A cell of twice the area moves HSE06's energy of charge −1 by -0.21 eV and −2 by -0.22 eV, so the values aren't converged to better than that.", "HSE06": 2.1, "HISS": 2.21, "r²SCAN": 2.04}, {"member": "2.7 Å into the Si from interface 2, the lower (001) face of Si under HfO₂ (at Si22, which was bonded to four Si)", "note": "In HSE06 these atoms have left their sites in the clean stack, by up to 1.7 Å: in charge +2, Hf238. The energies and levels of such a charge include that rearrangement. In charge −1 the atoms ended in different forms in HSE06 and r²SCAN, so part of their difference is one of structure. A cell of twice the area moves HSE06's energy of charge +1 by +0.23 eV and 0 by +0.20 eV, so the values aren't converged to better than that.", "HSE06": 2.13, "HISS": 2.03, "r²SCAN": 2.24}, {"member": "8.1 Å into the Si from interface 2, the lower (001) face of Si under HfO₂ (at Si56, which was bonded to four Si)", "note": "In r²SCAN the search found a lower electronic state for charge −2, whose energy is given without a relaxation of its own. In HSE06 these atoms have left their sites in the clean stack, by up to 1.7 Å: in charge +2 and +1, Hf238. The energies and levels of such a charge include that rearrangement.", "HSE06": 2.86, "HISS": 3.03, "r²SCAN": 2.84}], "agreement": {"margin": 0.05, "all methods": {"on_each_member's_sign": {"agree": 4, "disagree": 0}, "on_each_pair's_order": {"agree": 5, "disagree": 1}}, "HISS against HSE06": {"on_each_member's_sign": {"agree": 4, "disagree": 0}, "on_each_pair's_order": {"agree": 5, "disagree": 0, "too_close_to_tell": 1}, "mean_difference": 0.015, "mean_absolute_difference_as_percent_of_the_mean_size": 6.4, "mean_absolute_difference_in_changes_between_members_as_percent_of_their_mean_size": 9.9}, "r²SCAN against HSE06": {"on_each_member's_sign": {"agree": 4, "disagree": 0}, "on_each_pair's_order": {"agree": 5, "disagree": 0, "too_close_to_tell": 1}, "mean_difference": 0.0025, "mean_absolute_difference_as_percent_of_the_mean_size": 2.7, "mean_absolute_difference_in_changes_between_members_as_percent_of_their_mean_size": 4.7}}}, {"quantity": "the formation energy of charge 0, in eV, with atoms exchanged with their elements", "methods_and_checks": ["Plane-wave PAW DFT, with waves that fade out about a cutoff of 510 eV and end at 561, the one k-point (¼, ¼, ¼) and 0.01 eV of Gaussian smearing. The meta-GGA r²SCAN and the screened hybrid HSE06 each relaxed all the atoms, at a fixed lattice. Each cell is a periodic stack of 200 to 350 atoms or so, and a charge's images are corrected for in a model of layered dielectrics. Each charge has the lowest form that a search found near that site with the charge kept at the defect. Where a level lies outside the stack's gap, one of its charges is only metastable, and may lie several eV over a form that gives its carrier to the bands. A layer's band edges are calculated apart, in the same functional on a k-mesh, and lined up by the potential at its inner atoms. They are the bulk material's, and lack a thin layer's confinement, though a monolayer's are those of the lone sheet. A crystal's have r²SCAN's shift from spin–orbit coupling, which nothing else has, and a glass's lie in the tails of its bands. Against 10 measured levels of dangling bonds at Si and SiC under SiO₂, HSE06 was 0.58 eV off on average (28% of the gap). That failed our check, as it did no better between like cases than predicting no change. On Si its +1/0 levels were on average 0.31 eV too low (28%), and its 0/−1 levels 0.13 eV too high (12%). On SiC those of a C adatom over a second-layer C, which may not be the measured centre, were 2.01 eV too high (62%). Against 46 measured levels of main-group defects in bulk crystals, placed in the middle of such stacks' channels, HSE06 gave a value for 43, and was 0.13 eV off on average (7% of the gap). That missed our marks, but beat predicting no change between like cases. Against 24 measured levels of transition metals placed likewise, HSE06 was 0.18 eV off on average (13% of the gap). That passed our check. Against 9 measured levels in insulators, which are less surely assigned, HSE06 gave a value for 7, and was 0.54 eV off on average (8% of the insulator's calculated gap), mostly too low. That missed our marks, but beat predicting no change between like cases. Against 36 measured valence offsets at insulators, HSE06 was 0.73 eV off on average (36% of their size), mostly too low. That missed our marks, but beat predicting no change between like cases. HSE06's isotropic hyperfine couplings were a median of 22% from 9 measured ones. That missed our marks, but beat predicting no change between like cases."], "members": [{"member": "0.4 Å into the amorphous HfO₂ from interface 2, the lower (001) face of Si under HfO₂ (at Si8, which was bonded to two O and two Si)", "note": "In HSE06 these atoms have left their sites in the clean stack, by up to 2.2 Å: in charge +2, +1, 0 and −1, Hf238. The energies and levels of such a charge include that rearrangement. A cell of twice the area moves HSE06's energy of charge +2 by -0.18 eV, so the values aren't converged to better than that.", "HSE06": -0.37, "HISS": -0.24, "r²SCAN": -0.58}, {"member": "1.3 Å into the Si from interface 2, the lower (001) face of Si under HfO₂ (at Si16, which was bonded to four Si)", "note": "In HSE06 these atoms have left their sites in the clean stack, by up to 2.8 Å: in charge +2 and +1, Hf238; in charge 0, Si8; in charge −1 and −2, Hf238 and Si8. The energies and levels of such a charge include that rearrangement. In charge +1 the atoms ended in different forms in HSE06 and r²SCAN, so part of their difference is one of structure. A cell of twice the area moves HSE06's energy of charge −1 by -0.21 eV and −2 by -0.22 eV, so the values aren't converged to better than that.", "HSE06": 2.0, "HISS": 2.26, "r²SCAN": 1.86}, {"member": "2.7 Å into the Si from interface 2, the lower (001) face of Si under HfO₂ (at Si22, which was bonded to four Si)", "note": "In HSE06 these atoms have left their sites in the clean stack, by up to 1.7 Å: in charge +2, Hf238. The energies and levels of such a charge include that rearrangement. In charge −1 the atoms ended in different forms in HSE06 and r²SCAN, so part of their difference is one of structure. A cell of twice the area moves HSE06's energy of charge +1 by +0.23 eV and 0 by +0.20 eV, so the values aren't converged to better than that.", "HSE06": 2.06, "HISS": 2.06, "r²SCAN": 2.03}, {"member": "8.1 Å into the Si from interface 2, the lower (001) face of Si under HfO₂ (at Si56, which was bonded to four Si)", "note": "In r²SCAN the search found a lower electronic state for charge −2, whose energy is given without a relaxation of its own. In HSE06 these atoms have left their sites in the clean stack, by up to 1.7 Å: in charge +2 and +1, Hf238. The energies and levels of such a charge include that rearrangement.", "HSE06": 2.49, "HISS": 2.73, "r²SCAN": 2.33}], "agreement": {"margin": 0.05, "all methods": {"on_each_member's_sign": {"agree": 4, "disagree": 0}, "on_each_pair's_order": {"agree": 5, "disagree": 1}}, "HISS against HSE06": {"on_each_member's_sign": {"agree": 4, "disagree": 0}, "on_each_pair's_order": {"agree": 5, "disagree": 1}, "mean_difference": 0.157, "mean_absolute_difference_as_percent_of_the_mean_size": 9.1, "mean_absolute_difference_in_changes_between_members_as_percent_of_their_mean_size": 10.3}, "r²SCAN against HSE06": {"on_each_member's_sign": {"agree": 4, "disagree": 0}, "on_each_pair's_order": {"agree": 6, "disagree": 0}, "mean_difference": -0.135, "mean_absolute_difference_as_percent_of_the_mean_size": 7.8, "mean_absolute_difference_in_changes_between_members_as_percent_of_their_mean_size": 6.5}}}, {"quantity": "the formation energy of charge −1, in eV, with atoms exchanged with their elements and the Fermi level at the valence edge of Si", "methods_and_checks": ["Plane-wave PAW DFT, with waves that fade out about a cutoff of 510 eV and end at 561, the one k-point (¼, ¼, ¼) and 0.01 eV of Gaussian smearing. The meta-GGA r²SCAN and the screened hybrid HSE06 each relaxed all the atoms, at a fixed lattice. Each cell is a periodic stack of 200 to 350 atoms or so, and a charge's images are corrected for in a model of layered dielectrics. Each charge has the lowest form that a search found near that site with the charge kept at the defect. Where a level lies outside the stack's gap, one of its charges is only metastable, and may lie several eV over a form that gives its carrier to the bands. A layer's band edges are calculated apart, in the same functional on a k-mesh, and lined up by the potential at its inner atoms. They are the bulk material's, and lack a thin layer's confinement, though a monolayer's are those of the lone sheet. A crystal's have r²SCAN's shift from spin–orbit coupling, which nothing else has, and a glass's lie in the tails of its bands. Against 10 measured levels of dangling bonds at Si and SiC under SiO₂, HSE06 was 0.58 eV off on average (28% of the gap). That failed our check, as it did no better between like cases than predicting no change. On Si its +1/0 levels were on average 0.31 eV too low (28%), and its 0/−1 levels 0.13 eV too high (12%). On SiC those of a C adatom over a second-layer C, which may not be the measured centre, were 2.01 eV too high (62%). Against 46 measured levels of main-group defects in bulk crystals, placed in the middle of such stacks' channels, HSE06 gave a value for 43, and was 0.13 eV off on average (7% of the gap). That missed our marks, but beat predicting no change between like cases. Against 24 measured levels of transition metals placed likewise, HSE06 was 0.18 eV off on average (13% of the gap). That passed our check. Against 9 measured levels in insulators, which are less surely assigned, HSE06 gave a value for 7, and was 0.54 eV off on average (8% of the insulator's calculated gap), mostly too low. That missed our marks, but beat predicting no change between like cases. Against 36 measured valence offsets at insulators, HSE06 was 0.73 eV off on average (36% of their size), mostly too low. That missed our marks, but beat predicting no change between like cases. HSE06's isotropic hyperfine couplings were a median of 22% from 9 measured ones. That missed our marks, but beat predicting no change between like cases."], "members": [{"member": "0.4 Å into the amorphous HfO₂ from interface 2, the lower (001) face of Si under HfO₂ (at Si8, which was bonded to two O and two Si)", "note": "In HSE06 these atoms have left their sites in the clean stack, by up to 2.2 Å: in charge +2, +1, 0 and −1, Hf238. The energies and levels of such a charge include that rearrangement. A cell of twice the area moves HSE06's energy of charge +2 by -0.18 eV, so the values aren't converged to better than that.", "HSE06": 1.33, "HISS": 1.65, "r²SCAN": 0.84}, {"member": "1.3 Å into the Si from interface 2, the lower (001) face of Si under HfO₂ (at Si16, which was bonded to four Si)", "note": "In HSE06 these atoms have left their sites in the clean stack, by up to 2.8 Å: in charge +2 and +1, Hf238; in charge 0, Si8; in charge −1 and −2, Hf238 and Si8. The energies and levels of such a charge include that rearrangement. In charge +1 the atoms ended in different forms in HSE06 and r²SCAN, so part of their difference is one of structure. A cell of twice the area moves HSE06's energy of charge −1 by -0.21 eV and −2 by -0.22 eV, so the values aren't converged to better than that.", "HSE06": 3.29, "HISS": 3.83, "r²SCAN": 2.84}, {"member": "2.7 Å into the Si from interface 2, the lower (001) face of Si under HfO₂ (at Si22, which was bonded to four Si)", "note": "In HSE06 these atoms have left their sites in the clean stack, by up to 1.7 Å: in charge +2, Hf238. The energies and levels of such a charge include that rearrangement. In charge −1 the atoms ended in different forms in HSE06 and r²SCAN, so part of their difference is one of structure. A cell of twice the area moves HSE06's energy of charge +1 by +0.23 eV and 0 by +0.20 eV, so the values aren't converged to better than that.", "HSE06": 3.4, "HISS": 3.7, "r²SCAN": 3.07}], "agreement": {"margin": 0.05, "all methods": {"on_each_member's_sign": {"agree": 3, "disagree": 0}, "on_each_pair's_order": {"agree": 2, "disagree": 1}}, "HISS against HSE06": {"on_each_member's_sign": {"agree": 3, "disagree": 0}, "on_each_pair's_order": {"agree": 2, "disagree": 1}, "mean_difference": 0.387, "mean_absolute_difference_as_percent_of_the_mean_size": 14.5, "mean_absolute_difference_in_changes_between_members_as_percent_of_their_mean_size": 11.6}, "r²SCAN against HSE06": {"on_each_member's_sign": {"agree": 3, "disagree": 0}, "on_each_pair's_order": {"agree": 3, "disagree": 0}, "mean_difference": -0.423, "mean_absolute_difference_as_percent_of_the_mean_size": 15.8, "mean_absolute_difference_in_changes_between_members_as_percent_of_their_mean_size": 7.7}}}, {"quantity": "the level +2/0, in eV over the valence edge of Si", "methods_and_checks": ["Plane-wave PAW DFT, with waves that fade out about a cutoff of 510 eV and end at 561, the one k-point (¼, ¼, ¼) and 0.01 eV of Gaussian smearing. The meta-GGA r²SCAN and the screened hybrid HSE06 each relaxed all the atoms, at a fixed lattice. Each cell is a periodic stack of 200 to 350 atoms or so, and a charge's images are corrected for in a model of layered dielectrics. Each charge has the lowest form that a search found near that site with the charge kept at the defect. Where a level lies outside the stack's gap, one of its charges is only metastable, and may lie several eV over a form that gives its carrier to the bands. A layer's band edges are calculated apart, in the same functional on a k-mesh, and lined up by the potential at its inner atoms. They are the bulk material's, and lack a thin layer's confinement, though a monolayer's are those of the lone sheet. A crystal's have r²SCAN's shift from spin–orbit coupling, which nothing else has, and a glass's lie in the tails of its bands. Against 10 measured levels of dangling bonds at Si and SiC under SiO₂, HSE06 was 0.58 eV off on average (28% of the gap). That failed our check, as it did no better between like cases than predicting no change. On Si its +1/0 levels were on average 0.31 eV too low (28%), and its 0/−1 levels 0.13 eV too high (12%). On SiC those of a C adatom over a second-layer C, which may not be the measured centre, were 2.01 eV too high (62%). Against 46 measured levels of main-group defects in bulk crystals, placed in the middle of such stacks' channels, HSE06 gave a value for 43, and was 0.13 eV off on average (7% of the gap). That missed our marks, but beat predicting no change between like cases. Against 24 measured levels of transition metals placed likewise, HSE06 was 0.18 eV off on average (13% of the gap). That passed our check. Against 9 measured levels in insulators, which are less surely assigned, HSE06 gave a value for 7, and was 0.54 eV off on average (8% of the insulator's calculated gap), mostly too low. That missed our marks, but beat predicting no change between like cases. Against 36 measured valence offsets at insulators, HSE06 was 0.73 eV off on average (36% of their size), mostly too low. That missed our marks, but beat predicting no change between like cases. HSE06's isotropic hyperfine couplings were a median of 22% from 9 measured ones. That missed our marks, but beat predicting no change between like cases."], "members": [{"member": "1.3 Å into the Si from interface 2, the lower (001) face of Si under HfO₂ (at Si16, which was bonded to four Si)", "note": "In HSE06 these atoms have left their sites in the clean stack, by up to 2.8 Å: in charge +2 and +1, Hf238; in charge 0, Si8; in charge −1 and −2, Hf238 and Si8. The energies and levels of such a charge include that rearrangement. In charge +1 the atoms ended in different forms in HSE06 and r²SCAN, so part of their difference is one of structure. A cell of twice the area moves HSE06's energy of charge −1 by -0.21 eV and −2 by -0.22 eV, so the values aren't converged to better than that.", "HSE06": 0.45, "HISS": 0.65, "TASK": 0.17, "r²SCAN": 0.21}, {"member": "8.1 Å into the Si from interface 2, the lower (001) face of Si under HfO₂ (at Si56, which was bonded to four Si)", "note": "In r²SCAN the search found a lower electronic state for charge −2, whose energy is given without a relaxation of its own. In HSE06 these atoms have left their sites in the clean stack, by up to 1.7 Å: in charge +2 and +1, Hf238. The energies and levels of such a charge include that rearrangement.", "HSE06": -0.11, "HISS": 0.01, "TASK": -0.42, "r²SCAN": -0.3}], "agreement": {"margin": 0.05, "HISS against HSE06": {"on_each_member's_sign": {"agree": 1, "disagree": 0, "too_close_to_tell": 1}, "on_each_pair's_order": {"agree": 1, "disagree": 0}, "mean_difference": 0.16, "mean_absolute_difference_as_percent_of_the_mean_size": 57.1, "mean_absolute_difference_in_changes_between_members_as_percent_of_their_mean_size": 14.3}, "TASK against HSE06": {"on_each_member's_sign": {"agree": 2, "disagree": 0}, "on_each_pair's_order": {"agree": 1, "disagree": 0}, "mean_difference": -0.295, "mean_absolute_difference_as_percent_of_the_mean_size": 105.4, "mean_absolute_difference_in_changes_between_members_as_percent_of_their_mean_size": 5.4}, "r²SCAN against HSE06": {"on_each_member's_sign": {"agree": 2, "disagree": 0}, "on_each_pair's_order": {"agree": 1, "disagree": 0}, "mean_difference": -0.215, "mean_absolute_difference_as_percent_of_the_mean_size": 76.8, "mean_absolute_difference_in_changes_between_members_as_percent_of_their_mean_size": 8.9}}}]}